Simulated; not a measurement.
{"formula": "Rb2SrNiF6", "space_group": "Fm-3m", "property": "effective masses", "method": {"name": "r²SCAN+U without spin–orbit coupling or phonons, as the bare bands' conductivity masses, averaged over each edge's carriers at 300 K", "program": "The DFT code and BoltzTraP2 26.3.1"}, "notes": ["The distance to the next band is the least at one k-point, among the states within 0.1 eV of the edge.", "The masses are averaged over magnetic domains.", "The moments are held in their order, which a real crystal may have lost at 300 K. Another order, even of nearly the same energy, can halve or double a heavy mass.", "Values are capped at 50 mₑ. A heavier mass is only rough, and the interpolation's noise can make it far too light.", "These masses can depend strongly on the U, and with the same U two codes differed by a quarter in one of our tests. Real carriers in such a crystal may hop as small polarons, which are left out.", "The remaining notes are on the crystal's structure and ground state.", "In our tests on five chlorides and bromides, the gap in r²SCAN with a U was up to 1.5 eV too narrow. We have tested no fluoride, whose gap may be several eV too narrow.", "r²SCAN+U can choose the wrong magnetic order, or give one to a crystal that really has none."], "caution": "Some of these results are doubtful; see the notes after them.", "structure": {"cell": {"a": 8.747}, "sites": [["Rb", "8c", 0.25, 0.25, 0.25], ["Sr", "4a", 0, 0, 0], ["Ni", "4b", 0.5, 0.5, 0.5], ["F", "24e", 0.2699, 0, 0]], "relaxed_in": "r²SCAN+U (U = 2.4 eV on Ni)", "starting_structure": "a calculated one from the Alexandria database"}, "values": {"electron_mass_mₑ": "over 50", "electron_density_of_states_mass_mₑ": 43, "effective_density_of_conduction_states_at_300_K_per_cm3": 7.2e+21, "distance_to_the_next_conduction_band_of_its_spin_eV": 0.0, "hole_mass_mₑ": 44, "hole_density_of_states_mass_mₑ": 39, "effective_density_of_valence_states_at_300_K_per_cm3": 6.1e+21, "distance_to_the_next_valence_band_of_its_spin_eV": 0.0}, "ground_state": {"method": "r²SCAN+U", "program": "dft", "energy_above_hull_meV_per_atom": 39, "magnetic_order": "antiferromagnetic", "kind_of_order_is_decided_in_this_method": false}, "notes_on_the_results": {"notes": ["Electrons: 410 mₑ in all directions. Their density-of-states mass, with all bands and valleys, is 43.4 mₑ. At the edge's own wavevector, the next band of its spin lies 0.02 eV higher. Among the states within 0.1 eV of the edge, that vertical distance falls to zero.", "HSE06 puts a band edge in another valley, so the masses may differ from these.", "The magnetic cell is twice as large as the crystal's primitive cell. That folds the bands, so the next band can be the same one, brought from another wavevector.", "The remaining notes are on the crystal's structure and ground state.", "The magnetic order is undecided, since the lowest states are too close to rank with confidence.", "The gap depends on the order: in r²SCAN+U and on the same k-points, another state, with a net moment of 2.0 μB per formula unit, has a gap that is 0.10 eV narrower."], "on_the_method": {"known_error": "We have no test on magnets or on bands as narrow as its electrons' and holes', whose masses depend strongly on the functional and the U, and whose real carriers often hop as small polarons."}}, "run_times": {"this_property": ["r²SCAN+U single point with band energies, 6 runs (20 atoms, 108 k-points, spin-polarised): from 5 s (bands at 2 k-points) to 83 s (bands at 320 k-points) on 16 vCPUs, summing to 3.9 min.", "BoltzTraP2, band interpolation and Boltzmann transport (20 atoms, 16 bands, 97 irreducible k-points): 7 s on 4 vCPUs (AMD EPYC).", "Together these used 63 vCPU-minutes."]}}